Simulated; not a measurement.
{"formula": "PdGe", "space_group": "Pnma", "property": "dilute substitutional solute", "of": {"solute": "Mo"}, "method": {"name": "r²SCAN supercell, relaxed in a fixed cell and corrected for its strain", "program": "dft", "known_error": "In pure non-magnetic metals, plain r²SCAN missed 22 measured heats of solution by 0.13 eV on average and up to 0.5, 32 changes of volume by 0.6 Å³ and up to 3.8, with transition metals' the worst, and 18 bindings with a vacancy by 0.07 eV and up to 0.2, and all three heats at saturation were 0.3 to 0.7 eV too high; no compound was checked."}, "notes": ["One atom of Mo took the place of one of Pd or Ge in a supercell of 64 atoms that repeats every 11.1 Å, and the atoms were relaxed in the fixed cell. Each of two unlike sites was calculated."], "values": {"replaces": "Pd", "heat_of_solution_from_its_element_eV": 0.33, "chemical_potential_of_the_replaced_atom_for_that_heat_from_its_element_eV": -0.84, "heat_of_solution_at_saturation_eV": 0.65, "change_of_volume_Å3_per_solute_atom": 0.2}, "structure": {"cell": {"a": 5.764, "b": 3.572, "c": 6.27}, "sites": [["Pd", "4c", 0.0032, 0.25, 0.191], ["Ge", "4c", 0.1853, 0.25, 0.5786]], "relaxed_in": "r²SCAN", "starting_structure": "a measured one from the Crystallography Open Database"}, "ground_state": {"method": "r²SCAN", "program": "dft", "energy_above_hull_meV_per_atom": 0, "magnetic_order": "none"}, "notes_on_the_results": {"notes": ["Its heat of solution on Pd is 0.33 eV, counted from bcc Mo (space group Im-3m). That is for the growth of the host that favours the solute most, with a chemical potential, counted from the element at 0 K, of −0.84 eV for Pd, in equilibrium with elemental Ge. The heat would be 2.94 eV on Ge, in the growth that favours each. So those differences needn't be site preferences. The Mo prefers the site of Pd to that of Ge by 2.72 eV where the host is grown poorest in Pd, and the site of Pd to that of Ge by 2.50 eV where it is poorest in Ge. At saturation the heat on Pd is 0.65 eV, with chemical potentials, counted from the elements at 0 K, of −0.22 eV for Mo and −0.73 eV for Pd, in equilibrium with solid Pd₂Ge from the Materials Project and solid MoGe₂ from the Materials Project. The higher the heat at saturation, the less dissolves.", "With the Mo on Pd, relaxing moves the nearest atoms: 6 Ge by 0.03 Å inwards on average; 4 Pd by 0.06 Å outwards on average. The Mo ends 0.04 Å off the site, and as nearest neighbours has 6 Ge at 2.47 to 2.60 Å and 4 Pd at 3.01 to 3.04 Å. By the cell's stress and the host's bulk modulus, each atom of Mo would hardly change the crystal's volume, by 0.2 Å³. The Mo has next to no moment.", "On Ge the Mo would change the volume by +2.2 Å³, has a moment of 1.89 μB, and has 6 Pd at 2.64 to 2.87 Å and 3 Ge at 2.67 to 3.15 Å.", "No site between the atoms was calculated. Each cell was relaxed again after the Mo had been pushed 0.3 Å off its place, so that no symmetry could hold it. That gained no more than 0.02 eV. A lower form may still have been missed. Zero-point motion and the entropy of vibrations are left out."]}, "run_times": {"this_property": ["Choice of a supercell: 2 s on 16 vCPUs (Intel Xeon).", "r²SCAN single point (8 atoms, 1,152 k-points): 13 s on 16 vCPUs (AMD EPYC).", "r²SCAN single point, 6 runs: from 9 s (8 atoms, 1,152 k-points) to 7.5 min (64 atoms, 144 k-points, spin-polarised) on 16 vCPUs (AMD EPYC), summing to 14 min.", "r²SCAN relaxation in a fixed cell, 7 runs (64 atoms, 16 k-points): from 48 s (5 steps) to 3.8 min (spin-polarised, 6 steps) on 16 vCPUs (AMD EPYC), summing to 12 min.", "Together these used 7.0 vCPU-hours.", "Its runs, timed or not, include those on the perfect crystal, but not any shared ones behind its elements' energies and its competing phases."]}}